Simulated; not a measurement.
{"formula": "MnSb2F12", "space_group": "P-1", "property": "band gap", "method": {"name": "HSE06, without phonons or spin–orbit coupling, but for the values that name the coupling", "program": "dft"}, "notes": ["Whether the gap is direct is judged in the zone of the magnetic cell, which is twice as large as the crystal's primitive cell and folds its bands.", "Excitations within a partly filled d shell can absorb light far below this gap.", "That is with the moments along c, and is only an estimate, since a magnet's band edges may be other states in the two methods.", "The remaining notes are on the crystal's structure and ground state.", "A crystal with this formula and space group has been made, but this one began from another, predicted structure, and needn't have the same arrangement of atoms.", "r²SCAN+U+rVV10 can choose the wrong magnetic order, or give one to a crystal that really has none."], "structure": {"cell": {"a": 5.007, "b": 5.01, "c": 9.334, "alpha": 79.96, "beta": 84.71, "gamma": 60.21}, "sites": [["Mn", "1a", 0, 0, 0], ["Sb", "2i", 0.3294, 0.2485, 0.2698], ["F", "2i", -0.0053, 0.7796, 0.6302], ["F", "2i", 0.0395, 0.5945, 0.1323], ["F", "2i", 0.3205, -0.0011, 0.1328], ["F", "2i", 0.3348, 0.535, 0.369], ["F", "2i", 0.3643, 0.7205, 0.8674], ["F", "2i", 0.3528, 0.1071, 0.6304]], "relaxed_in": "r²SCAN+U+rVV10 (U = 1.7 eV on Mn)", "starting_structure": "a calculated one from the Alexandria database"}, "values": {"band_gap_eV": 4.63, "gap_type": "direct", "least_direct_gap_eV": 4.63, "band_gap_with_spin_orbit_eV": 4.63, "sizes_of_the_largest_moments_within_atomic_spheres_μB": {"Mn": 4.29}}, "ground_state": {"method": "r²SCAN+U+rVV10", "program": "dft", "energy_above_hull_meV_per_atom": 0, "band_gap_eV": 3.49, "band_gap_with_spin_orbit_eV": 3.49, "magnetic_order": "antiferromagnetic"}, "notes_on_the_results": {"notes": ["Spin–orbit coupling doesn't change the gap in r²SCAN+U+rVV10 on this structure, and so is taken not to change HSE06's."], "on_the_method": {"known_error": "We have no test on such salts of divalent manganese, and in our tests on ten ionic halides without moments, to which it gave 4 to 6 eV, HSE06 was 1.1 to 2.6 eV narrower than the measured band gap."}}, "run_times": {"this_property": ["HSE06 single point with band energies (30 atoms, 16 k-points, bands at 4 k-points, spin-polarised): 46 s on 16 vCPUs (AMD EPYC)."]}}